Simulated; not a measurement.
{"material": "amorphous Ti₀.₉Er₀.₁O₁.₉₅ on Si", "family": "amorphous insulators on silicon, germanium and other cubic channels", "design": {"channel": "Si", "host": "Ti", "guest": "Er", "share": 0.1, "nitrogen": 0}, "what": "one periodic stack of amorphous Ti₀.₉Er₀.₁O₁.₉₅ and Si(001), with two interfaces", "formula": "Er4Ti35O92Si88", "method": "A stack is periodic, with two abrupt interfaces on Si(001), and has no native oxide, interlayer, hydrogen or fixed charge. The insulator has just enough extra anions to take the electrons of the faces' cut bonds. The insulator was melted and quenched between the faces by the learned potential PET-MAD, with every mass set to 25 u, under restraints that keep the channel whole, its back bonds free of anions, the anions apart and the film unpolarised. Then r²SCAN relaxed it for up to about eight steps at one k-point, with the channel's inner planes held, and lined up the two sides by the potentials at their atoms. The insulator's edges are medians over 6 cells of the glass alone, which PET-MAD quenched and r²SCAN relaxed. They are from PBE0 with 1/ε∞ of exact exchange, in one snapshot of PET-MAD's zero-point and 300 K vibrations. The channel's edges are HSE06's at r²SCAN's lattice, with the valence edge raised as spin–orbit coupling raises r²SCAN's. The code is our DFT code, but for the channel's lattice and spin–orbit shift and the glass's ε∞, which are VASP's.", "check_against_measurements": {"summary": "This method failed its check, against internal photoemission from one group on 12 channels and photoemission from seven groups on silicon. Between channels, a change in the insulator's conduction edge over the channel's valence edge was 0.68 eV off (root mean square), where 0.5 was allowed and predicting no change gives 0.70. A change of insulator was 0.69 eV off for electrons, against 0.64, and 0.87 for holes, against 0.92. Without silica, both were about twice as far off as predicting no change. Against internal photoemission, the conduction edges of insulators other than silica lay 0.5 eV too low on silicon, on average, and 0.5 eV too high on germanium. Barriers for holes were 0.7 eV too high on average, and Al₂O₃'s and HfO₂'s on silicon 0.9 to 2.3 eV too high. Nine of the alloy channels weren't compared, SiGe among them. The channel's gap, which the barrier for electrons subtracts, is unchecked, as are the density, the permittivity and the bonds.", "properties": {}}, "known_limit": "Where our DFT code holds a lanthanide's 4f shell in the core, it uses pslibrary's PAW files with an added f projector. That projector was set by agreement with VASP, so a repeat in VASP isn't wholly independent.", "caveats": ["The potential feels no long-range field, and it sets where the ions near the interface end up, and so the interface's dipole. Melting eight pairs again in r²SCAN moved their mean barriers by up to 0.7 eV, and the standard errors leave that out.", "A stack has a gap if r²SCAN gives it over 0.3 eV at its one k-point. The others are averaged in, and the mean is unsound if they are the majority.", "The learned potential treated Er as Y. DFT has Er with its 4f shell in the core, so the edges leave out any 4f levels.", "By our own rule, a cell is partly crystallised if its cations' strongest Bragg peak is over half a perfect crystal's. Glassy ones have 0.15 to 0.4 of it, and some lie between.", "The hybrid's gaps of these glasses can miss those of real films by about 2 eV either way. Silica's is 9.9 eV against a measured 8.9 (Afanas'ev and Stesmans, 2000)."], "against_photoemission": "This very pair wasn't compared. In the check's TiO₂ on Si, the barrier for holes is 1.13 eV above one group's measured value. This design may miss by another amount.", "this_stack": {"electron_barrier_ev": 0.286, "hole_barrier_ev": 3.468, "r2scan_gap_at_one_k_point_ev": 0.335}, "mean_of_all_stacks": {"electron_barrier_ev": 0.252, "hole_barrier_ev": 3.5, "percent_with_a_gap": 50.0}, "partly_crystallised": false, "strongest_bragg_peak_of_the_cations": 0.208, "mean_atom_of_the_channel_faces": {"bonds_to_insulator_anions": 2.0, "bonds_to_insulator_cations": 0.0, "bonds_along_the_face": 0.0, "share_with_under_four_bonds": 0.0}, "largest_force_left_ev_angstrom": 0.114, "quench_ps": 13.8, "structure_from_learned_potential": {"lattice_angstrom": [[10.88, 0.0, 0.0], [0.0, 10.88, 0.0], [0.0, 0.0, 30.092]], "sites_fractional": [["Si", 0.0319, 0.024, 0.4596], ["Si", 0.2413, 0.2316, 0.4534], ["Si", 0.9888, 0.4758, 0.4501], ["Si", 0.2673, 0.769, 0.4532], ["Si", 0.4824, 0.9713, 0.4564], ["Si", 0.7684, 0.2838, 0.4546], ["Si", 0.5334, 0.5262, 0.45], ["Si", 0.7359, 0.7397, 0.4535], ["Si", 0.1306, 0.369, 0.4064], ["Si", 0.3822, 0.121, 0.4096], ["Si", 0.1269, 0.8803, 0.4091], ["Si", 0.3744, 0.624, 0.4091], ["Si", 0.6321, 0.3805, 0.4044], ["Si", 0.8744, 0.1239, 0.4146], ["Si", 0.6265, 0.8771, 0.4079], ["Si", 0.8809, 0.6283, 0.409], ["Si", 0.998, 0.2453, 0.3635], ["Si", 0.253, 0.0026, 0.3625], ["Si", 0.0027, 0.7537, 0.3633], ["Si", 0.2512, 0.5, 0.3625], ["Si", 0.5018, 0.25, 0.363], ["Si", 0.7524, 0.0037, 0.3643], ["Si", 0.5, 0.7502, 0.3626], ["Si", 0.7563, 0.5066, 0.3608], ["Si", 0.125, 0.125, 0.3164], ["Si", 0.375, 0.375, 0.3164], ["Si", 0.125, 0.625, 0.3164], ["Si", 0.375, 0.875, 0.3164], ["Si", 0.625, 0.125, 0.3164], ["Si", 0.875, 0.375, 0.3164], ["Si", 0.625, 0.625, 0.3164], ["Si", 0.875, 0.875, 0.3164], ["Si", 0.0, 0.0, 0.2712], ["Si", 0.25, 0.25, 0.2712], ["Si", 0.0, 0.5, 0.2712], ["Si", 0.25, 0.75, 0.2712], ["Si", 0.5, 0.0, 0.2712], ["Si", 0.75, 0.25, 0.2712], ["Si", 0.5, 0.5, 0.2712], ["Si", 0.75, 0.75, 0.2712], ["Si", 0.125, 0.375, 0.226], ["Si", 0.375, 0.125, 0.226], ["Si", 0.125, 0.875, 0.226], ["Si", 0.375, 0.625, 0.226], ["Si", 0.625, 0.375, 0.226], ["Si", 0.875, 0.125, 0.226], ["Si", 0.625, 0.875, 0.226], ["Si", 0.875, 0.625, 0.226], ["Si", 0.0, 0.25, 0.1808], ["Si", 0.25, 0.0, 0.1808], ["Si", 0.0, 0.75, 0.1808], ["Si", 0.25, 0.5, 0.1808], ["Si", 0.5, 0.25, 0.1808], ["Si", 0.75, 0.0, 0.1808], ["Si", 0.5, 0.75, 0.1808], ["Si", 0.75, 0.5, 0.1808], ["Si", 0.125, 0.125, 0.1356], ["Si", 0.375, 0.375, 0.1356], ["Si", 0.125, 0.625, 0.1356], ["Si", 0.375, 0.875, 0.1356], ["Si", 0.625, 0.125, 0.1356], ["Si", 0.875, 0.375, 0.1356], ["Si", 0.625, 0.625, 0.1356], ["Si", 0.875, 0.875, 0.1356], ["Si", 0.9935, 0.0038, 0.0906], ["Si", 0.2476, 0.2515, 0.0902], ["Si", 0.0033, 0.4989, 0.0889], ["Si", 0.2512, 0.7458, 0.0885], ["Si", 0.4995, 0.9984, 0.0901], ["Si", 0.7501, 0.2483, 0.0893], ["Si", 0.4975, 0.4992, 0.0891], ["Si", 0.7498, 0.7507, 0.0915], ["Si", 0.1264, 0.3738, 0.0417], ["Si", 0.368, 0.1186, 0.0467], ["Si", 0.1162, 0.8724, 0.0484], ["Si", 0.3714, 0.6177, 0.0402], ["Si", 0.6209, 0.3675, 0.0447], ["Si", 0.8681, 0.1236, 0.0414], ["Si", 0.6241, 0.872, 0.0455], ["Si", 0.8738, 0.6255, 0.0468], ["Si", 0.0167, 0.2294, 0.998], ["Si", 0.2177, 0.0131, 0.004], ["Si", 0.9743, 0.7727, 0.0018], ["Si", 0.2769, 0.4625, 0.9925], ["Si", 0.4801, 0.2498, 0.0007], ["Si", 0.76, 0.9738, 0.9965], ["Si", 0.5256, 0.7243, 0.0007], ["Si", 0.7305, 0.5163, 0.004], ["O", 0.3074, 0.0441, 0.5388], ["O", 0.4144, 0.3888, 0.6505], ["O", 0.9257, 0.2494, 0.7704], ["Ti", 0.5754, 0.4567, 0.6339], ["O", 0.3797, 0.689, 0.8062], ["Ti", 0.2397, 0.9595, 0.9001], ["O", 0.1869, 0.3981, 0.6553], ["O", 0.7671, 0.3468, 0.8801], ["O", 0.9528, 0.388, 0.609], ["O", 0.9522, 0.9245, 0.7814], ["Ti", 0.8052, 0.6451, 0.6967], ["O", 0.7753, 0.7946, 0.5019], ["O", 0.6401, 0.3333, 0.6741], ["O", 0.2148, 0.5349, 0.5699], ["O", 0.0638, 0.6922, 0.8417], ["O", 0.7894, 0.4927, 0.727], ["O", 0.0115, 0.9788, 0.5113], ["Ti", 0.5601, 0.0488, 0.9147], ["O", 0.4131, 0.9526, 0.7587], ["Ti", 0.0392, 0.9698, 0.5712], ["Ti", 0.0799, 0.2926, 0.6261], ["O", 0.6392, 0.5752, 0.6684], ["Ti", 0.6837, 0.8303, 0.8406], ["Ti", 0.3328, 0.2037, 0.5552], ["O", 0.3057, 0.7803, 0.8854], ["O", 0.9487, 0.1163, 0.8564], ["O", 0.4714, 0.3726, 0.8577], ["O", 0.6928, 0.4415, 0.5843], ["Er", 0.7697, 0.1881, 0.8316], ["Ti", 0.0353, 0.5186, 0.8376], ["O", 0.1297, 0.1358, 0.465], ["O", 0.6688, 0.8147, 0.7806], ["O", 0.1721, 0.9935, 0.6149], ["O", 0.4719, 0.2962, 0.73], ["O", 0.8824, 0.9108, 0.5941], ["Ti", 0.6159, 0.3857, 0.734], ["O", 0.8444, 0.804, 0.8704], ["O", 0.0241, 0.3605, 0.8664], ["O", 0.6979, 0.3274, 0.7829], ["O", 0.7291, 0.6817, 0.5929], ["O", 0.3881, 0.1553, 0.8064], ["Ti", 0.5451, 0.8894, 0.7301], ["O", 0.1517, 0.097, 0.9025], ["O", 0.9457, 0.5599, 0.8954], ["O", 0.146, 0.1555, 0.8072], ["O", 0.058, 0.8897, 0.8845], ["O", 0.6924, 0.2652, 0.5012], ["Ti", 0.755, 0.8165, 0.5626], ["Ti", 0.3001, 0.5191, 0.6221], ["O", 0.1691, 0.7703, 0.7685], ["O", 0.7662, 0.9889, 0.834], ["O", 0.3274, 0.5047, 0.7272], ["O", 0.8801, 0.3809, 0.4668], ["O", 0.5172, 0.9413, 0.6747], ["Ti", 0.9813, 0.7339, 0.8962], ["O", 0.3885, 0.0581, 0.896], ["O", 0.1983, 0.2501, 0.5856], ["O", 0.2058, 0.7243, 0.4992], ["Ti", 0.1122, 0.6277, 0.5371], ["O", 0.1647, 0.8678, 0.6818], ["O", 0.0616, 0.174, 0.6776], ["Ti", 0.3211, 0.3498, 0.7037], ["Ti", 0.9342, 0.9513, 0.8428], ["O", 0.3778, 0.8649, 0.4657], ["Ti", 0.0653, 0.8458, 0.7344], ["O", 0.1901, 0.2972, 0.7392], ["O", 0.4897, 0.7824, 0.9524], ["O", 0.4443, 0.5708, 0.8992], ["O", 0.913, 0.9692, 0.6945], ["Ti", 0.4177, 0.212, 0.8598], ["O", 0.624, 0.678, 0.8612], ["O", 0.7972, 0.4628, 0.9604], ["O", 0.8703, 0.8745, 0.9873], ["Ti", 0.8026, 0.9025, 0.7363], ["Ti", 0.2206, 0.8142, 0.6224], ["Er", 0.6372, 0.4848, 0.8419], ["Ti", 0.4249, 0.6169, 0.7534], ["O", 0.629, 0.6192, 0.989], ["O", 0.0281, 0.7236, 0.9551], ["O", 0.3753, 0.8414, 0.5992], ["O", 0.121, 0.1227, 0.9911], ["O", 0.9251, 0.7393, 0.7282], ["O", 0.2667, 0.2895, 0.8774], ["O", 0.155, 0.0289, 0.7392], ["Ti", 0.6003, 0.3695, 0.5368], ["O", 0.6986, 0.0024, 0.9484], ["O", 0.067, 0.5258, 0.4916], ["O", 0.2368, 0.4905, 0.9415], ["O", 0.9705, 0.2829, 0.9504], ["O", 0.4761, 0.7313, 0.7145], ["O", 0.6315, 0.6347, 0.4622], ["Ti", 0.3175, 0.4603, 0.8869], ["O", 0.4779, 0.3099, 0.567], ["O", 0.5139, 0.4646, 0.4987], ["O", 0.6097, 0.8821, 0.5787], ["O", 0.4626, 0.5762, 0.6088], ["Ti", 0.0748, 0.1914, 0.7499], ["O", 0.8961, 0.6049, 0.6507], ["Ti", 0.4498, 0.9694, 0.5612], ["O", 0.7147, 0.797, 0.6944], ["Ti", 0.4728, 0.7341, 0.8948], ["O", 0.2191, 0.5362, 0.8478], ["O", 0.9476, 0.6096, 0.559], ["O", 0.8447, 0.5071, 0.8195], ["Ti", 0.8904, 0.4012, 0.9151], ["O", 0.5931, 0.1537, 0.8707], ["O", 0.3211, 0.145, 0.6787], ["Ti", 0.8822, 0.4224, 0.7707], ["Ti", 0.2878, 0.0317, 0.7859], ["O", 0.7287, 0.1024, 0.6403], ["O", 0.4624, 0.0999, 0.5961], ["O", 0.3048, 0.274, 0.4997], ["Ti", 0.8577, 0.5307, 0.5978], ["O", 0.2576, 0.9366, 0.9597], ["O", 0.0395, 0.4762, 0.7791], ["O", 0.2517, 0.6599, 0.6467], ["O", 0.5577, 0.8943, 0.8755], ["Er", 0.5493, 0.7533, 0.6365], ["Ti", 0.2336, 0.7416, 0.8284], ["Ti", 0.1879, 0.0528, 0.6739], ["O", 0.9804, 0.1174, 0.5979], ["O", 0.3847, 0.3583, 0.9848], ["Er", 0.5345, 0.1434, 0.6635], ["O", 0.108, 0.7963, 0.5775], ["Ti", 0.8719, 0.0422, 0.6393], ["Ti", 0.1049, 0.2094, 0.8627], ["O", 0.2447, 0.9272, 0.8291], ["O", 0.5249, 0.1694, 0.9588], ["O", 0.5578, 0.5207, 0.7691], ["O", 0.5311, 0.005, 0.5055], ["O", 0.6815, 0.0128, 0.7358]]}, "structure_after_r2scan": {"lattice_angstrom": [[10.88, 0.0, 0.0], [0.0, 10.88, 0.0], [0.0, 0.0, 30.092]], "sites_fractional": [["Si", 0.0312, 0.0279, 0.4566], ["Si", 0.2389, 0.2339, 0.4517], ["Si", 0.9856, 0.4771, 0.449], ["Si", 0.2671, 0.7723, 0.4515], ["Si", 0.4796, 0.9734, 0.455], ["Si", 0.7674, 0.2857, 0.4532], ["Si", 0.5332, 0.5268, 0.4484], ["Si", 0.733, 0.7397, 0.4515], ["Si", 0.129, 0.3721, 0.406], ["Si", 0.3805, 0.123, 0.4092], ["Si", 0.1267, 0.8825, 0.4082], ["Si", 0.3734, 0.6246, 0.409], ["Si", 0.6311, 0.3811, 0.4036], ["Si", 0.8725, 0.1255, 0.4139], ["Si", 0.6244, 0.8787, 0.4074], ["Si", 0.8804, 0.6305, 0.4087], ["Si", 0.9979, 0.2461, 0.363], ["Si", 0.2532, 0.0034, 0.3617], ["Si", 0.0032, 0.7542, 0.3626], ["Si", 0.2513, 0.5008, 0.3619], ["Si", 0.5014, 0.2501, 0.3623], ["Si", 0.752, 0.0035, 0.3636], ["Si", 0.4996, 0.75, 0.3622], ["Si", 0.7566, 0.5071, 0.3605], ["Si", 0.125, 0.125, 0.3164], ["Si", 0.375, 0.375, 0.3164], ["Si", 0.125, 0.625, 0.3164], ["Si", 0.375, 0.875, 0.3164], ["Si", 0.625, 0.125, 0.3164], ["Si", 0.875, 0.375, 0.3164], ["Si", 0.625, 0.625, 0.3164], ["Si", 0.875, 0.875, 0.3164], ["Si", 0.0, 0.0, 0.2712], ["Si", 0.25, 0.25, 0.2712], ["Si", 0.0, 0.5, 0.2712], ["Si", 0.25, 0.75, 0.2712], ["Si", 0.5, 0.0, 0.2712], ["Si", 0.75, 0.25, 0.2712], ["Si", 0.5, 0.5, 0.2712], ["Si", 0.75, 0.75, 0.2712], ["Si", 0.125, 0.375, 0.226], ["Si", 0.375, 0.125, 0.226], ["Si", 0.125, 0.875, 0.226], ["Si", 0.375, 0.625, 0.226], ["Si", 0.625, 0.375, 0.226], ["Si", 0.875, 0.125, 0.226], ["Si", 0.625, 0.875, 0.226], ["Si", 0.875, 0.625, 0.226], ["Si", 0.0, 0.25, 0.1808], ["Si", 0.25, 0.0, 0.1808], ["Si", 0.0, 0.75, 0.1808], ["Si", 0.25, 0.5, 0.1808], ["Si", 0.5, 0.25, 0.1808], ["Si", 0.75, 0.0, 0.1808], ["Si", 0.5, 0.75, 0.1808], ["Si", 0.75, 0.5, 0.1808], ["Si", 0.125, 0.125, 0.1356], ["Si", 0.375, 0.375, 0.1356], ["Si", 0.125, 0.625, 0.1356], ["Si", 0.375, 0.875, 0.1356], ["Si", 0.625, 0.125, 0.1356], ["Si", 0.875, 0.375, 0.1356], ["Si", 0.625, 0.625, 0.1356], ["Si", 0.875, 0.875, 0.1356], ["Si", 0.9942, 0.0025, 0.0904], ["Si", 0.2478, 0.2518, 0.0904], ["Si", 0.003, 0.4996, 0.0887], ["Si", 0.2508, 0.7462, 0.0884], ["Si", 0.4989, 0.9993, 0.0901], ["Si", 0.7494, 0.2498, 0.0893], ["Si", 0.4987, 0.4986, 0.0888], ["Si", 0.7509, 0.7506, 0.0908], ["Si", 0.1261, 0.3738, 0.0416], ["Si", 0.3696, 0.122, 0.0462], ["Si", 0.117, 0.8718, 0.0469], ["Si", 0.3717, 0.6185, 0.0401], ["Si", 0.6237, 0.3698, 0.0433], ["Si", 0.8691, 0.1255, 0.0421], ["Si", 0.6232, 0.8734, 0.0452], ["Si", 0.8765, 0.6265, 0.0449], ["Si", 0.0157, 0.2306, 0.9981], ["Si", 0.217, 0.0188, 0.0051], ["Si", 0.9747, 0.7747, 0.9992], ["Si", 0.2776, 0.4629, 0.9938], ["Si", 0.4812, 0.2537, 0.0002], ["Si", 0.7627, 0.9763, 0.9986], ["Si", 0.5257, 0.7249, 0.0007], ["Si", 0.7316, 0.5204, 0.0025], ["O", 0.3034, 0.0521, 0.5372], ["O", 0.4059, 0.3989, 0.6478], ["O", 0.9181, 0.2658, 0.7711], ["Ti", 0.5685, 0.4637, 0.6314], ["O", 0.3516, 0.7008, 0.8004], ["Ti", 0.2545, 0.9638, 0.9022], ["O", 0.1787, 0.4123, 0.6519], ["O", 0.767, 0.35, 0.8776], ["O", 0.9477, 0.4, 0.6035], ["O", 0.9293, 0.946, 0.7736], ["Ti", 0.7951, 0.6515, 0.6928], ["O", 0.7711, 0.7975, 0.5], ["O", 0.6291, 0.3409, 0.6732], ["O", 0.2104, 0.5429, 0.5685], ["O", 0.1043, 0.6755, 0.8479], ["O", 0.7805, 0.5042, 0.7256], ["O", 0.0073, 0.9805, 0.5086], ["Ti", 0.5717, 0.0525, 0.9161], ["O", 0.3997, 0.9709, 0.7513], ["Ti", 0.0336, 0.9748, 0.568], ["Ti", 0.0751, 0.3069, 0.6225], ["O", 0.633, 0.5834, 0.6658], ["Ti", 0.6809, 0.8365, 0.837], ["Ti", 0.3296, 0.2113, 0.5531], ["O", 0.3131, 0.7997, 0.8821], ["O", 0.9487, 0.1173, 0.8515], ["O", 0.4759, 0.3657, 0.8665], ["O", 0.6868, 0.4482, 0.5824], ["Er", 0.7694, 0.1965, 0.8307], ["Ti", 0.0696, 0.5048, 0.8407], ["O", 0.1279, 0.1394, 0.4651], ["O", 0.6581, 0.8362, 0.7759], ["O", 0.1645, 0.0039, 0.6127], ["O", 0.4587, 0.3044, 0.7284], ["O", 0.876, 0.915, 0.5905], ["Ti", 0.6051, 0.3898, 0.7336], ["O", 0.846, 0.7978, 0.8603], ["O", 0.0231, 0.3512, 0.8669], ["O", 0.6854, 0.3244, 0.7804], ["O", 0.7203, 0.6872, 0.5918], ["O", 0.391, 0.1703, 0.8051], ["Ti", 0.5296, 0.8978, 0.7257], ["O", 0.1429, 0.0838, 0.9011], ["O", 0.9529, 0.5567, 0.889], ["O", 0.1457, 0.1761, 0.8041], ["O", 0.0599, 0.882, 0.869], ["O", 0.6907, 0.2659, 0.5], ["Ti", 0.7491, 0.8198, 0.56], ["Ti", 0.2927, 0.5322, 0.6206], ["O", 0.1394, 0.8033, 0.7702], ["O", 0.7596, 0.9962, 0.834], ["O", 0.3222, 0.5167, 0.7225], ["O", 0.8774, 0.3832, 0.4667], ["O", 0.5043, 0.9443, 0.6693], ["Ti", 0.984, 0.7317, 0.89], ["O", 0.3953, 0.0589, 0.8976], ["O", 0.1934, 0.2563, 0.5839], ["O", 0.2002, 0.7273, 0.4969], ["Ti", 0.1066, 0.6337, 0.5345], ["O", 0.1543, 0.8832, 0.68], ["O", 0.0565, 0.1921, 0.6737], ["Ti", 0.3148, 0.3588, 0.7002], ["Ti", 0.9277, 0.9553, 0.8361], ["O", 0.377, 0.8663, 0.4666], ["Ti", 0.0448, 0.8665, 0.7288], ["O", 0.1776, 0.3178, 0.7357], ["O", 0.4878, 0.783, 0.9522], ["O", 0.4408, 0.5765, 0.8954], ["O", 0.9013, 0.9834, 0.6887], ["Ti", 0.4211, 0.2076, 0.8615], ["O", 0.6106, 0.6861, 0.8549], ["O", 0.7965, 0.4754, 0.9566], ["O", 0.8698, 0.8763, 0.9871], ["Ti", 0.7845, 0.9171, 0.7291], ["Ti", 0.2157, 0.8268, 0.6202], ["Er", 0.62, 0.4911, 0.842], ["Ti", 0.4163, 0.6235, 0.7517], ["O", 0.6291, 0.6221, 0.987], ["O", 0.0212, 0.7352, 0.9491], ["O", 0.3696, 0.8483, 0.5965], ["O", 0.1202, 0.1247, 0.9887], ["O", 0.9139, 0.7542, 0.7225], ["O", 0.2706, 0.2727, 0.882], ["O", 0.1434, 0.0498, 0.7361], ["Ti", 0.5984, 0.3702, 0.5348], ["O", 0.707, 0.0095, 0.9493], ["O", 0.0614, 0.5257, 0.4919], ["O", 0.2347, 0.4926, 0.9424], ["O", 0.9648, 0.2858, 0.951], ["O", 0.4708, 0.7364, 0.7124], ["O", 0.6312, 0.634, 0.4623], ["Ti", 0.326, 0.4469, 0.892], ["O", 0.4755, 0.315, 0.5665], ["O", 0.5112, 0.4644, 0.4972], ["O", 0.6049, 0.8859, 0.5767], ["O", 0.457, 0.5865, 0.6077], ["Ti", 0.065, 0.2107, 0.7478], ["O", 0.8898, 0.6091, 0.6484], ["Ti", 0.4462, 0.9766, 0.5589], ["O", 0.704, 0.8064, 0.6888], ["Ti", 0.4726, 0.7407, 0.8941], ["O", 0.2363, 0.4846, 0.8444], ["O", 0.9391, 0.6257, 0.5566], ["O", 0.8007, 0.5218, 0.8161], ["Ti", 0.8885, 0.4025, 0.9138], ["O", 0.598, 0.1537, 0.87], ["O", 0.315, 0.1588, 0.6762], ["Ti", 0.8661, 0.4415, 0.7731], ["Ti", 0.2842, 0.0584, 0.7818], ["O", 0.7149, 0.113, 0.6329], ["O", 0.4592, 0.1048, 0.5949], ["O", 0.3028, 0.2801, 0.4979], ["Ti", 0.8502, 0.5412, 0.5942], ["O", 0.264, 0.9421, 0.9613], ["O", 0.0254, 0.4936, 0.7835], ["O", 0.245, 0.6734, 0.6453], ["O", 0.5654, 0.8981, 0.877], ["Er", 0.545, 0.7599, 0.6332], ["Ti", 0.2232, 0.7828, 0.8242], ["Ti", 0.1792, 0.0695, 0.6712], ["O", 0.9699, 0.1232, 0.5941], ["O", 0.3865, 0.361, 0.9817], ["Er", 0.5309, 0.1447, 0.6613], ["O", 0.1044, 0.8063, 0.575], ["Ti", 0.858, 0.0502, 0.6325], ["Ti", 0.107, 0.204, 0.8627], ["O", 0.2552, 0.9578, 0.8268], ["O", 0.5292, 0.175, 0.9578], ["O", 0.5437, 0.5231, 0.7706], ["O", 0.5279, 0.012, 0.5041], ["O", 0.6638, 0.0281, 0.7256]]}, "definitions": "The barrier for holes is the channel's valence edge less the insulator's, and that for electrons is the insulator's conduction edge less the channel's. By our own rule, the glass's valence edge passes over one filled level for every 20 anions, which in oxides usually puts it 0.2 to 0.7 eV under the highest, and with nitrogen can put it further. Its conduction edge passes over up to as many empty levels that are spread over fewer than ten atoms.", "run_times": ["r²SCAN and HSE06 on the channel's crystal in our DFT code (8 atoms): 26 s on 16 vCPUs (Intel Xeon).", "melt, quench and vibrations of the glass with PET-MAD, 6 runs (106 atoms): 1,819 to 2,659 s each on 4 vCPUs (AMD EPYC).", "r²SCAN relaxation of the glass in our DFT code, 6 runs (106 atoms): 191 to 647 s each on 16 vCPUs (AMD EPYC, Intel Xeon).", "levels of the glass in our DFT code, once with HSE06 and twice with dielectric-dependent PBE0, 6 runs (106 atoms): 309 to 798 s each on 16 vCPUs (AMD EPYC, Intel Xeon).", "melt and quench of the insulator on the channel with PET-MAD, 10 runs (219 atoms): 946 to 1,199 s each on 16 vCPUs (AMD EPYC).", "r²SCAN relaxation of the stack in our DFT code, 10 runs (219 atoms): 177 to 319 s each on 16 vCPUs (AMD EPYC, Intel Xeon)."]}